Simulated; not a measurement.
{"formula": "LaCu3Co4O12", "space_group": "Im-3", "property": "electronic permittivity and Born charges", "method": {"name": "HSE06 perturbation theory, with the ions held, on the structure from r²SCAN+U (U = 2.3 eV on Co)", "program": "dft", "known_error": "In our tests of HSE06 on 19 crystals without moments, the electronic permittivity was typically 2% from the measured one, and at worst 35% too low."}, "notes": ["The indices and the reflectance, at normal incidence, hold well below the gap and above the vibrations, and the polarisability is by Clausius and Mossotti's relation.", "Tensors have x along a and y in the plane of a and b, and a Born tensor is that of the atom at its site's listed position, with a row for each direction of the field.", "The structure's stability wasn't tested in HSE06.", "The remaining notes are on the crystal's structure and ground state.", "r²SCAN binds monovalent Cu in oxides too weakly against divalent Cu and the metal, by about 0.1 eV for each Cu atom in our test against measurement. So it makes Cu₂O unstable against CuO and Cu, though the real one is stable.", "In a compound of low-spin Fe, Co or Ni without moments, the gap in r²SCAN+U can be too wide as well as too narrow."], "caution": "Some of these results are doubtful; see the notes after them.", "values": {"electronic_permittivity": 7.66, "refractive_index": 2.77, "principal_refractive_indices": [2.767, 2.767, 2.767], "birefringence": 0.0, "reflectance_below_the_gap": 0.22, "electronic_polarisability_Å3_per_formula_unit": 30.1, "electronic_permittivity_tensor": [[7.66, 0, 0], [0, 7.66, 0], [0, 0, 7.66]], "born_charges_e": [{"site": "La", "mean": 4.51}, {"site": "Cu", "mean": 2.34, "tensor": [[3.45, 0, 0], [0, 1.12, 0], [0, 0, 2.44]]}, {"site": "Co", "mean": 2.32, "tensor": [[2.32, 0.24, 0.43], [0.43, 2.32, 0.24], [0.24, 0.43, 2.32]]}, {"site": "O", "mean": -1.73, "tensor": [[-2.55, 0, 0], [0, -1.1, 0.19], [0, 0.21, -1.54]]}]}, "structure": {"cell": {"a": 7.153}, "sites": [["La", "2a", 0, 0, 0], ["Cu", "6b", 0, 0.5, 0.5], ["Co", "8c", 0.25, 0.25, 0.25], ["O", "24g", 0, 0.1766, 0.3113]], "relaxed_in": "r²SCAN+U (U = 2.3 eV on Co)", "starting_structure": "a calculated one from the Alexandria database"}, "ground_state": {"method": "r²SCAN+U", "program": "dft", "energy_above_hull_meV_per_atom": 15, "magnetic_order": "none"}, "notes_on_the_results": {"notes": ["Where the gap without exact exchange is narrow or closed, as it is here, HSE06's electronic permittivity can be far off.", "The remaining notes are on the crystal's structure and ground state.", "One compound that might be among its lowest competing phases, Cu₅Co₁₉O₃₂ (structure by analogy, space group R3m, with 56 atoms in its primitive cell), went uncalculated, so the energy above the hull may be too low."]}, "run_times": {"this_property": ["HSE06 single point (20 atoms, 45 k-points): 21 s on 16 vCPUs (AMD EPYC).", "HSE06 DFPT permittivity and Born charges with their ground state (20 atoms, 45 k-points, further k-points of its own for the field's response): 2.3 min on 16 vCPUs (AMD EPYC).", "Together these used 42 vCPU-minutes."]}}